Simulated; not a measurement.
{"formula": "Hf2MoO6", "space_group": "P-1", "property": "magnetic ordering temperature, exchange couplings and magnons", "method": {"name": "r²SCAN+U (U = 2.7 eV on Mo) fit to collinear orders' energies, with a classical Monte Carlo", "program": "The DFT code and UppASD 6.0.2", "known_error": "On oxides and fluorides with a U it was mostly too low, and came within a quarter of the measured ordering temperature for 7 of 9 in our first test but only 1 of 11 in a second, where it gave 0.1 to 2 times the measured one, and it was far too high for a ferromagnetic iodide."}, "notes": ["These values belong to the calculated collinear order, which may well not be the real one, and another order would have others.", "The couplings are from the energies of collinear orders, with the relaxed crystal held. 18 runs were made, in cells of up to 36 atoms. The k-meshes have 24 to 60 points.", "The Curie–Weiss temperature is much rougher than an ordering temperature, and can have the wrong sign where couplings compete.", "A coupling's neighbours are the number of such pairs that an atom of its first site has, on average.", "With the same couplings, quantum spins S would have mean-field and Curie–Weiss temperatures (S + 1)/S times as large as these classical ones.", "With a U the couplings and magnons may still be too strong. Classical spins order too low, which can hide that in the temperature.", "The values leave out spin–orbit coupling.", "The remaining notes are on the crystal's structure and ground state.", "The gap in r²SCAN+U may be too narrow, but a U on Mo or W can also open a gap in a crystal that is really a metal.", "r²SCAN+U can choose the wrong magnetic order, or give one to a crystal that really has none."], "caution": "Some of these results are doubtful; see the notes after them.", "values": {"curie_temperature_K": 26, "mean_field_temperature_K": 187, "curie_weiss_temperature_K": 187, "model_keeps_the_order": true, "magnon_bandwidth_meV": 100, "mean_spins_with_what_they_induce_μB": {"Mo": 2.0}, "chief_couplings": [{"pair": "Mo–Mo", "distance_Å": 3.31, "neighbours": 2, "J_meV": 24.6}, {"pair": "Mo–Mo", "distance_Å": 4.04, "neighbours": 2, "J_meV": 0.31}, {"pair": "Mo–Mo", "distance_Å": 5.22, "neighbours": 2, "J_meV": -0.17}, {"pair": "Mo–Mo", "distance_Å": 5.24, "neighbours": 2, "J_meV": 0.46}, {"pair": "Mo–Mo", "distance_Å": 6.63, "neighbours": 2, "J_meV": -1.0}]}, "structure": {"cell": {"a": 3.314, "b": 4.043, "c": 7.915, "alpha": 75.58, "beta": 78.78, "gamma": 89.8}, "sites": [["Hf", "2i", 0.3222, 0.328, 0.3442], ["Mo", "1a", 0, 0, 0], ["O", "2i", 0.1175, 0.7941, 0.7888], ["O", "2i", 0.266, 0.7556, 0.4641], ["O", "2i", 0.4236, 0.7302, 0.1182]], "relaxed_in": "r²SCAN+U (U = 2.7 eV on Mo)", "starting_structure": "a calculated one from the Alexandria database"}, "ground_state": {"method": "r²SCAN+U", "program": "dft", "energy_above_hull_meV_per_atom": 76, "magnetic_order": "ferromagnetic", "kind_of_order_is_decided_in_this_method": false}, "notes_on_the_results": {"notes": ["They are fitted to E = −Σ J e·e over pairs of unit vectors, so a positive J favours parallel spins. There are 6 couplings, out to 7.9 Å, which take in those of longer bonds. Of the couplings, 1 is too small to tell from none, and taken as none. The fit misses the energies by 0.04 meV per spin, where those energies span 50 meV per spin.", "All of one atom's couplings add up to: Mo +48.4 meV.", "In the model this order is stable against every small turn, so no spiral, canting or other order lies lower.", "In one direction its order has next to no stiffness, since its layers or chains are hardly coupled or since couplings cancel, and a lone layer or chain of such spins never quite orders. So the Monte Carlo's figure is only an estimate: the temperature at which the order spreads across the finite sample that was simulated, or across one of its layers. Whether and where the real crystal orders would depend on its anisotropy and on quantum fluctuations, which are left out.", "The magnons are from linear spin-wave theory without anisotropy, and some spins twist almost freely, at least in one direction, so no stiffness is given for the long waves.", "The remaining notes are on the crystal's structure and ground state.", "The magnetic order is undecided, since the lowest states are too close to rank with confidence.", "The gap depends on the order: in r²SCAN+U and on the same k-points, another state, with opposed spins and no net moment, has a gap that is 0.16 eV wider.", "A U works against bonds between atoms of Mo or W, and favours moments in their place: in our tests with r²SCAN, it removed the pairs of MoO₂'s measured structure, and took the real La₂Mo₂O₇ from 9 to 67 meV per atom above the hull. Here such atoms have moments and lie near enough to bond, so those moments, the structure and any gap may be false, and the crystal may seem more stable than it is."]}, "run_times": {"this_property": ["r²SCAN+U single point, 18 runs (spin-polarised): from 8 s (18 atoms, 54 k-points) to 24 s (36 atoms, 36 k-points) on 16 vCPUs (AMD EPYC), summing to 4.1 min.", "UppASD, classical Heisenberg Monte Carlo temperature scan with the model's ground state and spin waves (1 spin and 5 couplings per cell, supercells of some thousands of spins): 16 s on 16 vCPUs (AMD EPYC).", "Together these used 69 vCPU-minutes."]}}